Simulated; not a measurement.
{"formula": "In7GaP8", "space_group": "F-43m", "property": "a calculation that gave no result", "of": {"calculation": "a search for hops corrected by DFT", "settings": {"ion": "In", "by": "vacancy", "directions": 1}}, "method": {"name": "a search for hops corrected by DFT, for the crystal as relaxed in r²SCAN+rVV10", "program": "UPET 0.3.1, and the DFT code"}, "caution": "The crystal's structure or ground state is in some doubt; see the notes after the results.", "structure": {"cell": {"a": 11.661}, "sites": [["In", "4a", 0, 0, 0], ["In", "24g", 0.0004, 0.25, 0.25], ["Ga", "4b", 0.5, 0.5, 0.5], ["P", "16e", 0.3804, 0.3804, 0.3804], ["P", "16e", 0.875, 0.875, 0.875]], "relaxed_in": "r²SCAN+rVV10", "starting_structure": "an ordered model of a disordered alloy, made by putting other elements into a structure from the Materials Project or the Crystallography Open Database and relaxing it with the learned potential PET-OMat"}, "ground_state": {"method": "r²SCAN+rVV10", "program": "dft", "energy_above_hull_meV_per_atom": 14, "magnetic_order": "none"}, "notes_on_the_results": {"notes": ["No barrier is given for In by vacancies, since DFT didn't settle the saddle in 10 steps from the learned potential's structure. The search ran in the learned potential PET-MAD, in a supercell of 64 atoms that repeats every 11.7 Å, with the crystal's lattice held. The vacancy is made by removing In³⁺, against a uniform background charge. A real vacancy may take a lower charge than that. As the potential relaxes it in this supercell, without DFT, the vacancy is lowest at In1. It is 0.06 eV higher at In2. In r²SCAN+rVV10, In1 is the lowest, and In2 is 0.03 eV higher. Energies are counted from the vacancy's lowest form, and the potential's values, in the same supercell, are in brackets. Those come from structures that the potential relaxed and DFT didn't. The vacancy's hops calculated in r²SCAN+rVV10 are one from In2 to In2, of 4.13 Å along ⟨110⟩, with its saddle at 1.66 eV (1.09); one from In1 to In2, of 4.12 Å along ⟨110⟩, at 1.85 eV (1.24); one from In2 to In2, of 4.12 Å along ⟨110⟩, at 1.90 eV (1.42). DFT's steps broke off before they had settled the saddle at 1.90 eV and the saddle at 1.66 eV, so each of those energies is only the last step's, and is no result. The potential's own energies, on structures that it relaxed and DFT didn't, give 1.24 eV in this supercell. Taken as they stand, DFT's give a path in all three directions at 1.85 eV. That figure comes from a run that broke down, so it is no result. In the supercell the potential has 1.24 eV for the saddle that limits its own easiest path, and on the same structures, with no atom moved, a second potential, PET-OMat, has 0.99 eV.", "The remaining notes are on the crystal's structure and ground state.", "At its size, the gap in r²SCAN+rVV10 is typically 20 to 40% too narrow, by our tests, and can be under half the real one."]}, "run_times": {"this_calculation": ["The learned potential PET-MAD, relaxations and nudged elastic bands for a vacancy's hops (63 atoms, at least 3 paths, minima and saddles relaxed again with 255 atoms): 4.0 min on 16 vCPUs (Intel Xeon).", "The learned potential PET-MAD, finite-difference Hessian to precondition DFT's steps, 5 runs (63 atoms): 33 to 46 s each on 4 vCPUs, summing to 3.3 min.", "r²SCAN+rVV10 single point, 36 runs (63 atoms, 1 k-point, charged cell): 16 to 33 s each on 4 vCPUs (AMD EPYC), summing to 15 min.", "Together these used 2.3 vCPU-hours."]}}